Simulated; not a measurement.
{"material": "amorphous Sn₅₀Zn₃₄Al₁₆ oxide", "nominal_atomic_percent": {"Al": 6.2, "O": 61.24, "Sn": 19.38, "Zn": 13.18}, "how_its_cells_were_made": "The learned potential PET-MAD-S 1.6 cooled 6 melts of about 98 atoms (starting temperature 3200 to 3800 K) at 69 to 83 K/ps, with its pressure corrected to DFT's, to 45% of their starting temperature, and then to 300 K in a few ps. VASP, in r²SCAN+rVV10 without spin, then relaxed each glass's atoms and volume at 0 K. Springs kept the hot anions from pairing. So fast a quench leaves more disorder than a real glass has, and the composition may really crystallise or unmix.", "cells": 6, "density": {"method": "The volume that VASP's r²SCAN+rVV10 gave after the learned potential's quench.", "known_error": "It was 4% from the measured density (root mean square) in 45 oxide glasses and dense films.", "g_per_cm3": 5.91}, "thermal_conductivity": {"method": "Calculated by the harmonic theory of Allen and Feldman, in r²SCAN+rVV10 without spin, by our plane-wave PAW DFT code. That relaxed each cell's atoms again at its volume, to 0.003 eV/Å, and found its force constants by perturbation theory, at 500 eV and Γ. They were interpolated to 4×4×4 wavevectors, with the long-ranged forces of the Born charges. A mode's diffusivity sums its couplings to the others by the heat flux, and we gave that sum's delta function a Gaussian's standard deviation of 1.1 to 1.2 meV, which is four spacings of the lower half of the modes. The modes have Bose–Einstein statistics, and the structure is frozen at every temperature. Anharmonicity, the long free paths of sound waves, any electrons' heat and a film's interfaces are left out.", "known_error": "It usually reads low, and it failed its check on films. For about 55 bulk oxide glasses at room temperature, it gave a median 0.8 of the measured value, and 0.65 to 1.1 for eight in ten. About a quarter of those were measured as diffusivities, which we multiplied by our own heat capacities. For 19 oxide and nitride films the median was 0.8 too, but that range was 0.5 to 1.6, and it predicted the changes between one laboratory's films no better than assuming none. In–Zn and In–Ga–Zn oxides read 0.45 to 0.75, and no oxide of Hf or Zr could be checked. Other temperatures are nearly unchecked, and the cold values can be much lower still, as Si₃N₄'s was at 100 K.", "numerical_tests": "In tests on three to fourteen oxide cells each, other k-points, a higher cutoff or HSE06 moved the value at 300 K by under 2%. Twice the atoms moved Al₂O₃'s by 2%, and SiO₂'s by −1 ± 8%. VASP's force constants, with our own sum, agreed within 3% in two cells.", "at_300_k_w_per_m_k": 0.8, "its_standard_error_over_the_cells": 0.009, "by_cell_at_300_k_w_per_m_k": {"1": 0.82, "2": 0.775, "3": 0.783, "4": 0.802, "5": 0.79, "6": 0.832}, "thermal_diffusivity_at_300_k_mm2_per_s": 0.312, "by_temperature_w_per_m_k": {"100 K": 0.426, "150 K": 0.572, "200 K": 0.675, "250 K": 0.749, "300 K": 0.8, "400 K": 0.864, "500 K": 0.899, "600 K": 0.92}}, "minimum_thermal_conductivity": {"method": "Cahill and Pohl's formula, for comparison, with the speeds of sound from Voigt's averages of VASP's r²SCAN+rVV10 elastic constants. For those a learned potential proposed how the ions follow a strain.", "known_error": "For about 75 oxides and nitrides, the value at 300 K was a median 1.0 times the measured one, and 0.7 to 1.6 for eight in ten. Such cells' Young's moduli average about a fifth under the measured ones, so the speeds are probably a tenth low.", "longitudinal_and_transverse_speeds_km_per_s": [5.34, 2.78], "at_300_k_w_per_m_k": 1.0, "at_high_temperature_w_per_m_k": 1.2}, "thermodynamics": {"method": "Our harmonic sums over the same r²SCAN+rVV10 modes of our DFT code, at constant volume.", "known_error": "They weren't checked against measurements. They leave out anharmonicity, expansion, the glass transition and the configurational entropy.", "heat_capacity_j_per_g_k": {"100 K": 0.18, "150 K": 0.269, "200 K": 0.34, "250 K": 0.394, "300 K": 0.434, "400 K": 0.485, "500 K": 0.514, "600 K": 0.532}, "vibrational_entropy_at_300_k_j_per_k_and_mole_of_atoms": 19.7, "zero_point_energy_mev_per_atom": 69.0}, "vibrations": {"method": "Our sums over the same harmonic r²SCAN+rVV10 modes and Allen–Feldman diffusivities of our DFT code, with the cells pooled. A participation ratio is 1 where all atoms share a mode's energy equally.", "known_error": "They weren't checked against measurements. In four cells of various glasses, VASP's wavenumbers agreed within about 5 cm⁻¹ (root mean square). So small a cell describes the lowest band poorly, and overstates a localised mode's participation ratio.", "columns": ["per cent of the modes", "their mean diffusivity in mm²/s", "per cent of the conductivity at 300 K", "their mean participation ratio at Γ", "per cent of the infrared intensity at Γ, by the Born charges of every cell"], "by_wavenumber_per_cm": {"0 to 50": [1.5, 0.893, 5.6, 0.15, 0.2], "50 to 100": [7.4, 0.497, 15.4, 0.25, 1.1], "100 to 150": [10.2, 0.404, 17.1, 0.29, 1.8], "150 to 200": [9.2, 0.38, 14.1, 0.35, 4.0], "200 to 250": [8.5, 0.32, 10.6, 0.39, 5.4], "250 to 300": [7.4, 0.261, 7.2, 0.4, 6.6], "300 to 350": [6.4, 0.217, 4.9, 0.34, 7.5], "350 to 400": [6.2, 0.199, 4.0, 0.3, 8.2], "400 to 450": [6.3, 0.226, 4.3, 0.29, 10.9], "450 to 500": [6.5, 0.237, 4.3, 0.28, 11.7], "500 to 550": [6.1, 0.235, 3.7, 0.26, 12.9], "550 to 600": [6.0, 0.232, 3.3, 0.26, 7.8], "600 to 650": [5.3, 0.214, 2.4, 0.22, 6.7], "650 to 700": [4.7, 0.182, 1.6, 0.19, 5.7], "700 to 750": [3.9, 0.137, 0.9, 0.12, 3.5], "750 to 800": [2.7, 0.089, 0.4, 0.07, 3.0], "800 to 850": [1.3, 0.051, 0.1, 0.04, 1.8], "850 to 900": [0.5, 0.028, 0.0, 0.03, 1.0], "900 to 950": [0.1, 0.015, 0.0, 0.02, 0.1]}}, "dielectric_response": {"method": "Perturbation theory in r²SCAN+rVV10 by our DFT code, on a shifted 2×2×2 mesh, with the ions' part from the harmonic modes at Γ. One soft mode can dominate that part in a cell, so these are medians over every cell.", "known_error": "These weren't themselves checked against measurements. In 356 oxide cells both constants were a median 2% above those of a method in VASP, whose static constant erred by about 25% against measured oxides. That one was 1.6 to 1.8 times too high for five of nine films with much La or Zr, and only 0.4 to 0.6 of the four highest measured constants, those of Nb₂O₅, SrTa₂O₆, LaLuO₃ and a bismuth borate.", "electronic_dielectric_constant": 4.03, "static_dielectric_constant": 14.9, "mean_born_charges_e": {"Al": 2.95, "O": -2.02, "Sn": 3.97, "Zn": 2.21}}, "run_times": ["r²SCAN+rVV10 relaxation, perturbation theory with a field and Allen–Feldman sums in our DFT code, 6 runs (98 atoms): 528 to 650 s each on 16 vCPUs (AMD EPYC)."]}